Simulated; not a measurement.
{"material": "amorphous Si₅₆Ca₃₅Al₉ oxynitride with 15% N", "family": "silicate glasses and oxynitrides", "design": {"base": "Si", "second": "Al", "second_percent": 9, "third": "Ca", "third_percent": 35, "fourth": null, "fourth_percent": 0, "nitrogen": 15}, "nominal_atomic_percent": {"Al": 3.61, "Ca": 14.04, "N": 8.98, "O": 50.9, "Si": 22.46}, "method": "One cell of this glass, which learned potentials quenched from the melt and DFT then relaxed. One cell's values scatter about the glass's. Springs kept the hot anions from pairing. So fast a quench leaves more disorder than a real glass has, and the composition may really crystallise or unmix. VASP then calculated the cells in r²SCAN+rVV10 at one k-point, without spin. A cell counts as relaxed if no force is over 0.15 eV/Å. A learned potential proposes how the ions follow a strain or a field, and directions in which it slides are pinned. That can leave one cell's modulus a fifth too high. The moduli are Voigt's averages, an upper bound. Neighbours are counted within 1.32 times the cation's usual distance to its three nearest anions, and their means are over the cations. The mean bond length averages each kind of bond's median. The formation energy is from the elements' crystals and molecules, whose runs had their own cutoff and k-meshes, with no correction. The electrons' responses are plain r²SCAN's. The spectrum is of independent electrons on a finer mesh, with the empty bands raised by HSE06's shift. Tauc's line is fitted where α is 30,000 to 200,000 per cm, and no gap is given where it ends well below the cells' lowest transitions. The index is at 633 nm, from ε∞ in a finite field, with that spectrum's dispersion.", "check_against_measurements": {"summary": "Against measurements on dense films and bulk glasses of oxides and oxynitrides, this method's mean error, and its root-mean-square error in a change, were: density 1% low and 5% (45 cases); Young's modulus 18% low and 21% (29 cases); index 1% high and 3% (34 cases); dielectric constant κ 3% low and 37% (76 cases); Tauc gap 13% low and 23% (31 cases, and 1 with no value). Over amorphous materials of all sorts, they were 1% high and 2% for 50 bond lengths, and 1% high and 13% for 53 coordination numbers. No formation energy or thermal conductivity was compared.", "properties": {"density": {"bar": "met", "least_change_taken_as_resolved": "12%"}, "Young's modulus": {"bar": "missed, with an error in a change of 21% (23% among films), against a bar of 11% and 64% for predicting no change", "least_change_taken_as_resolved": "26%"}, "refractive index": {"bar": "missed, with an error in a change of 4.1% among films, against a bar of 3.5% and 19% for predicting no change", "least_change_taken_as_resolved": "7%"}, "dielectric constant κ": {"bar": "missed, with an error in a change of 37% (45% among films), against a bar of 15% and 90% for predicting no change", "least_change_taken_as_resolved": "45%"}, "Tauc gap": {"bar": "missed, with an error in a change of 23%, against a bar of 9% and 39% for predicting no change", "least_change_taken_as_resolved": "26%"}, "mean bond length": {"bar": "missed, with an error in a change of 2.7% among films, against a bar of 2% and 22% for predicting no change", "least_change_taken_as_resolved": "4%"}, "mean coordination number": {"bar": "missed, with an error in a change of 13% (15% among films), against a bar of 10% and 69% for predicting no change", "least_change_taken_as_resolved": "17%"}}}, "atoms_in_the_cell": {"Al": 3, "Ca": 14, "N": 9, "O": 49, "Si": 22}, "density_g_per_cm3": 2.817, "youngs_modulus_gpa": 81.021, "mean_coordination": 4.692, "mean_bond_length_angstrom": 2.016, "formation_energy_ev_per_atom": -2.845, "static_dielectric_constant": 9.441, "refractive_index": 1.692, "tauc_gap_ev": 5.428, "bulk_modulus_gpa": 60.346, "shear_modulus_gpa": 31.742, "electronic_dielectric_constant": 2.807, "hse06_gap_between_levels_at_gamma_ev": 4.761, "failures": [], "structure_from_the_learned_potential": {"cubic_cell_side_angstrom": 10.879, "positions_angstrom": {"Al": [[2.217, 9.728, 8.03], [6.671, 4.086, 1.54], [9.163, 2.66, 7.563]], "Ca": [[5.995, 5.025, 7.68], [0.648, 7.898, 10.563], [1.979, 4.895, 8.15], [6.006, 7.021, 2.619], [0.415, 3.834, 5.402], [7.793, 7.412, 6.035], [7.524, 6.868, 10.152], [2.984, 5.986, 3.844], [10.569, 0.094, 5.918], [3.101, 10.199, 1.094], [8.798, 2.086, 3.386], [9.507, 9.897, 1.905], [3.58, 2.602, 2.075], [5.935, 1.669, 9.411]], "N": [[3.042, 7.011, 10.067], [1.698, 6.537, 6.233], [4.15, 7.507, 5.173], [10.191, 8.241, 6.133], [5.888, 4.647, 3.041], [10.192, 4.158, 7.59], [0.323, 10.218, 3.79], [7.308, 2.697, 7.785], [7.265, 10.364, 10.085]], "O": [[3.497, 1.548, 8.405], [1.147, 8.985, 1.562], [10.139, 1.216, 7.982], [3.522, 1.419, 0.133], [6.612, 5.578, 5.567], [5.669, 7.151, 8.843], [6.602, 8.2, 0.856], [4.71, 9.208, 10.143], [10.291, 5.905, 4.91], [8.966, 9.012, 8.329], [3.539, 4.611, 0.532], [1.422, 6.048, 0.989], [2.416, 10.393, 9.641], [8.794, 1.819, 5.835], [6.602, 2.951, 5.021], [3.785, 6.84, 1.946], [0.059, 3.843, 0.848], [2.985, 9.287, 3.361], [1.511, 4.42, 3.095], [5.148, 0.873, 3.61], [6.308, 0.681, 6.06], [5.594, 2.936, 0.684], [0.169, 1.903, 4.356], [4.209, 10.183, 5.531], [1.133, 1.767, 9.784], [9.467, 2.42, 10.104], [10.27, 1.11, 2.023], [8.105, 6.108, 7.965], [8.191, 7.092, 3.687], [9.172, 5.027, 10.078], [10.043, 10.731, 10.195], [3.882, 1.828, 5.776], [8.322, 3.571, 1.305], [1.043, 7.602, 3.896], [5.608, 9.193, 3.587], [10.505, 6.73, 8.605], [2.089, 1.071, 2.497], [1.943, 0.208, 6.895], [3.431, 8.371, 7.796], [4.839, 3.813, 9.184], [8.453, 4.431, 3.986], [5.472, 10.519, 1.324], [9.246, 8.466, 10.842], [3.884, 5.739, 7.285], [1.888, 3.006, 6.856], [7.637, 0.051, 2.913], [6.159, 5.282, 0.261], [0.713, 8.963, 8.38], [10.093, 5.748, 2.321]], "Si": [[3.059, 6.23, 0.657], [4.91, 0.722, 5.24], [10.482, 1.273, 9.554], [0.397, 7.178, 5.382], [6.784, 4.476, 4.431], [4.968, 4.216, 10.687], [8.783, 9.684, 9.851], [3.305, 7.035, 6.558], [9.206, 5.872, 3.673], [4.176, 8.977, 4.454], [9.469, 3.727, 0.171], [2.732, 1.672, 6.933], [6.121, 9.525, 0.102], [1.328, 9.058, 3.175], [4.29, 7.824, 9.274], [10.309, 8.197, 7.789], [0.59, 4.964, 1.899], [0.6, 0.915, 3.108], [7.21, 2.049, 6.255], [6.093, 10.612, 2.839], [9.481, 5.389, 8.417], [2.632, 1.123, 9.749]]}}, "structure_relaxed_by_dft": {"cubic_cell_side_angstrom": 10.856, "positions_angstrom": {"Al": [[2.214, 9.713, 8.007], [6.651, 4.071, 1.542], [9.146, 2.655, 7.562]], "Ca": [[5.978, 5.017, 7.675], [0.656, 7.896, 10.523], [1.966, 4.889, 8.135], [5.993, 7.009, 2.616], [0.394, 3.822, 5.4], [7.756, 7.401, 6.03], [7.512, 6.86, 10.135], [2.992, 5.946, 3.839], [10.538, 0.097, 5.903], [3.101, 10.177, 1.086], [8.789, 2.069, 3.376], [9.508, 9.866, 1.892], [3.578, 2.599, 2.081], [5.933, 1.66, 9.402]], "N": [[3.029, 7.019, 10.046], [1.69, 6.518, 6.228], [4.142, 7.483, 5.161], [10.158, 8.219, 6.099], [5.855, 4.632, 3.039], [10.18, 4.151, 7.581], [0.329, 10.194, 3.784], [7.297, 2.705, 7.788], [7.259, 10.35, 10.066]], "O": [[3.492, 1.538, 8.373], [1.146, 8.969, 1.548], [10.128, 1.208, 7.959], [3.525, 1.423, 0.133], [6.599, 5.563, 5.567], [5.666, 7.149, 8.827], [6.582, 8.189, 0.858], [4.698, 9.211, 10.118], [10.276, 5.88, 4.892], [8.948, 9.008, 8.298], [3.529, 4.609, 0.529], [1.415, 6.046, 0.982], [2.399, 10.375, 9.62], [8.768, 1.816, 5.825], [6.562, 2.94, 5.021], [3.778, 6.829, 1.948], [0.065, 3.827, 0.836], [2.987, 9.265, 3.341], [1.508, 4.401, 3.08], [5.159, 0.877, 3.605], [6.277, 0.687, 6.082], [5.58, 2.923, 0.686], [0.17, 1.903, 4.347], [4.192, 10.164, 5.519], [1.136, 1.784, 9.767], [9.433, 2.409, 10.074], [10.261, 1.108, 2.01], [8.084, 6.102, 7.951], [8.163, 7.071, 3.676], [9.145, 5.017, 10.065], [10.044, 10.699, 10.174], [3.857, 1.842, 5.743], [8.302, 3.557, 1.314], [1.054, 7.572, 3.879], [5.603, 9.167, 3.583], [10.477, 6.726, 8.591], [2.107, 1.058, 2.505], [1.933, 0.207, 6.866], [3.432, 8.361, 7.775], [4.815, 3.79, 9.16], [8.427, 4.407, 3.987], [5.468, 10.509, 1.323], [9.227, 8.44, 10.812], [3.875, 5.726, 7.285], [1.867, 3.004, 6.854], [7.645, 0.028, 2.92], [6.15, 5.267, 0.257], [0.718, 8.94, 8.341], [10.065, 5.728, 2.312]], "Si": [[3.051, 6.226, 0.652], [4.896, 0.729, 5.231], [10.467, 1.269, 9.534], [0.399, 7.157, 5.364], [6.755, 4.46, 4.425], [4.955, 4.201, 10.661], [8.771, 9.666, 9.825], [3.298, 7.02, 6.547], [9.181, 5.848, 3.668], [4.168, 8.953, 4.443], [9.443, 3.711, 0.173], [2.715, 1.673, 6.91], [6.11, 9.519, 0.099], [1.33, 9.032, 3.165], [4.281, 7.823, 9.25], [10.283, 8.181, 7.756], [0.59, 4.954, 1.883], [0.611, 0.911, 3.104], [7.188, 2.057, 6.26], [6.093, 10.582, 2.837], [9.461, 5.379, 8.405], [2.63, 1.129, 9.727]]}}, "run_times": ["melt and quench on the learned potential PET-MAD-S 1.6 (with VASP's single points, to correct its pressure), 6 runs (97 to 102 atoms): 7,084 to 9,636 s each on 4 vCPUs (AMD EPYC, Intel Xeon).", "r²SCAN+rVV10 relaxation in VASP, 6 runs (97 to 102 atoms): 235 to 1,463 s each on 16 vCPUs (AMD EPYC, Intel Xeon).", "r²SCAN response to a field in VASP, 4 runs (97 to 102 atoms): 692 to 1,970 s each on 16 vCPUs (AMD EPYC, Intel Xeon).", "r²SCAN+rVV10 force constants in VASP, 4 runs (97 to 102 atoms): 475 to 826 s each on 16 vCPUs (AMD EPYC, Intel Xeon).", "r²SCAN+rVV10 elastic constants in VASP, 6 runs (97 to 102 atoms): 687 to 1,558 s each on 16 vCPUs (AMD EPYC, Intel Xeon).", "HSE06 levels in VASP, 4 runs (97 to 102 atoms): 173 to 264 s each on 16 vCPUs (AMD EPYC, Intel Xeon).", "r²SCAN optical spectrum in VASP, 4 runs (97 to 102 atoms): 609 to 924 s each on 16 vCPUs (AMD EPYC, Intel Xeon)."]}